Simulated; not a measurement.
{"series": "The ions of NiH₂₋ₙFₙ, in the gas", "what_changes": "the number of H ligands that F replaces, n", "about": "These values are gathered from the members' own records, and the series may have further members that aren't given here. A pair of members is compared in the methods that have both. The methods disagree on it if two put it in opposite orders, each by more than any stated margin, and it's otherwise too close to tell if one is within that margin. Signs are counted likewise. A percentage is null where the mean size is within the margin. Agreement between methods doesn't show that they're right.", "quantities": [{"quantity": "the vertical ionisation energy, in eV", "methods_and_checks": ["Single points in PySCF, in a triple-zeta basis with diffuse functions (quadruple zeta for CCSD(T)), on ωB97X-D3(BJ) structures, with a shared spin–orbit shift and, unless the value is vertical, zero-point energy. A member may never have been made. The check that follows covers only the members that are marked as within it. On 24 measured vertical ionisation energies of transition metals' compounds (d⁰ and d¹⁰ halides and oxides, metallocenes and two carbonyls), ωB97M-V is off by a mean of 0.22 eV (2.3%), which passes the limit of 5% that was set beforehand, as do its trends."], "members": [{"member": "NiH2", "note": "The methods disagree on the spin of NiH2: the singlet is lower in B2GP-PLYP-D3(BJ), by up to 0.54 eV. The relaxed NiH2 is taken as the triplet in every method. In ωB97M-V, NiH2⁺ at the neutral's structure is a mixture of spins (⟨S²⟩ is 1.18, against 0.75 for a pure doublet), and no energy is corrected for that.", "ωB97M-V": 9.94, "PBE0-D3(BJ)": 9.8, "r²SCAN-D4": 9.8, "B2GP-PLYP-D3(BJ)": 9.84, "CCSD(T)": 9.74}, {"member": "NiHF", "note": "The lowest state of NiHF⁺ at the neutral's structure differs from the neutral's by more than one electron's orbital, so a spectrum's first strong band may be another's.", "ωB97M-V": 11.67, "PBE0-D3(BJ)": 11.49, "r²SCAN-D4": 11.27, "B2GP-PLYP-D3(BJ)": 11.75, "CCSD(T)": 11.73}, {"member": "NiF2", "ωB97M-V": 12.5, "PBE0-D3(BJ)": 12.18, "r²SCAN-D4": 11.78, "B2GP-PLYP-D3(BJ)": 12.56, "CCSD(T)": 12.51}], "agreement": {"margin": 0.05, "all methods": {"on_each_member's_sign": {"agree": 3, "disagree": 0}, "on_each_pair's_order": {"agree": 3, "disagree": 0}}, "PBE0-D3(BJ) against ωB97M-V": {"on_each_member's_sign": {"agree": 3, "disagree": 0}, "on_each_pair's_order": {"agree": 3, "disagree": 0}, "mean_difference": -0.213, "mean_absolute_difference_as_percent_of_the_mean_size": 1.9, "mean_absolute_difference_in_changes_between_members_as_percent_of_their_mean_size": 7.0}, "r²SCAN-D4 against ωB97M-V": {"on_each_member's_sign": {"agree": 3, "disagree": 0}, "on_each_pair's_order": {"agree": 3, "disagree": 0}, "mean_difference": -0.42, "mean_absolute_difference_as_percent_of_the_mean_size": 3.7, "mean_absolute_difference_in_changes_between_members_as_percent_of_their_mean_size": 22.7}, "B2GP-PLYP-D3(BJ) against ωB97M-V": {"on_each_member's_sign": {"agree": 3, "disagree": 0}, "on_each_pair's_order": {"agree": 3, "disagree": 0}, "mean_difference": 0.0133, "mean_absolute_difference_as_percent_of_the_mean_size": 0.7, "mean_absolute_difference_in_changes_between_members_as_percent_of_their_mean_size": 7.0}, "CCSD(T) against ωB97M-V": {"on_each_member's_sign": {"agree": 3, "disagree": 0}, "on_each_pair's_order": {"agree": 3, "disagree": 0}, "mean_difference": -0.0433, "mean_absolute_difference_as_percent_of_the_mean_size": 0.8, "mean_absolute_difference_in_changes_between_members_as_percent_of_their_mean_size": 10.2}}}, {"quantity": "the adiabatic ionisation energy, in eV", "methods_and_checks": ["Single points in PySCF, in a triple-zeta basis with diffuse functions (quadruple zeta for CCSD(T)), on ωB97X-D3(BJ) structures, with a shared spin–orbit shift and, unless the value is vertical, zero-point energy. A member may never have been made. Each ion has the lowest form that any start reached. Other isomers weren't searched for, and may lie lower. The check that follows covers only the members that are marked as within it. On 23 measured adiabatic ionisation energies of transition metals' compounds (small oxides, carbonyls, Cp compounds and three monofluorides), ωB97M-V is off by a mean of 0.22 eV (2.9%), which passes the limit of 5% that was set beforehand, as do its trends."], "members": [{"member": "NiH2", "note": "NiH2⁺ has 1 new H–H contact at a bonding distance (0.78 Å). So this value isn't comparable with an intact ion's. The methods disagree on the spin of NiH2: the singlet is lower in B2GP-PLYP-D3(BJ), by up to 0.54 eV. The relaxed NiH2 is taken as the triplet in every method.", "ωB97M-V": 7.26, "PBE0-D3(BJ)": 7.37, "r²SCAN-D4": 7.93, "B2GP-PLYP-D3(BJ)": 6.69, "CCSD(T)": 7.19}, {"member": "NiHF", "note": "NiHF⁺ has 1 stretched or broken Ni–H bond (2.78 Å) and 1 new F–H contact at a bonding distance (0.93 Å). So this value isn't comparable with an intact ion's.", "ωB97M-V": 7.93, "PBE0-D3(BJ)": 8.08, "r²SCAN-D4": 8.73, "B2GP-PLYP-D3(BJ)": 7.58, "CCSD(T)": 7.96}, {"member": "NiF2", "ωB97M-V": 12.28, "PBE0-D3(BJ)": 11.97, "r²SCAN-D4": 11.67, "B2GP-PLYP-D3(BJ)": 12.34, "CCSD(T)": 12.28}], "agreement": {"margin": 0.05, "all methods": {"on_each_member's_sign": {"agree": 3, "disagree": 0}, "on_each_pair's_order": {"agree": 3, "disagree": 0}}, "PBE0-D3(BJ) against ωB97M-V": {"on_each_member's_sign": {"agree": 3, "disagree": 0}, "on_each_pair's_order": {"agree": 3, "disagree": 0}, "mean_difference": -0.0167, "mean_absolute_difference_as_percent_of_the_mean_size": 2.1, "mean_absolute_difference_in_changes_between_members_as_percent_of_their_mean_size": 9.2}, "r²SCAN-D4 against ωB97M-V": {"on_each_member's_sign": {"agree": 3, "disagree": 0}, "on_each_pair's_order": {"agree": 3, "disagree": 0}, "mean_difference": 0.287, "mean_absolute_difference_as_percent_of_the_mean_size": 7.6, "mean_absolute_difference_in_changes_between_members_as_percent_of_their_mean_size": 28.1}, "B2GP-PLYP-D3(BJ) against ωB97M-V": {"on_each_member's_sign": {"agree": 3, "disagree": 0}, "on_each_pair's_order": {"agree": 3, "disagree": 0}, "mean_difference": -0.287, "mean_absolute_difference_as_percent_of_the_mean_size": 3.6, "mean_absolute_difference_in_changes_between_members_as_percent_of_their_mean_size": 12.5}, "CCSD(T) against ωB97M-V": {"on_each_member's_sign": {"agree": 3, "disagree": 0}, "on_each_pair's_order": {"agree": 3, "disagree": 0}, "mean_difference": -0.0133, "mean_absolute_difference_as_percent_of_the_mean_size": 0.4, "mean_absolute_difference_in_changes_between_members_as_percent_of_their_mean_size": 2.0}}}, {"quantity": "the adiabatic electron affinity, in eV", "methods_and_checks": ["Single points in PySCF, in a triple-zeta basis with diffuse functions (quadruple zeta for CCSD(T)), on ωB97X-D3(BJ) structures, with a shared spin–orbit shift and, unless the value is vertical, zero-point energy. A member may never have been made. Each ion has the lowest form that any start reached. Other isomers weren't searched for, and may lie lower. The check that follows covers only the members that are marked as within it. On 36 measured adiabatic electron affinities of transition metals' compounds (mostly oxides and carbonyls, with only two halides), ωB97M-V is off by a mean of 0.20 eV (9.8%), which passes the limit of 12% that was set beforehand, as do its trends."], "members": [{"member": "NiH2", "note": "The methods disagree on the spin of NiH2: the singlet is lower in B2GP-PLYP-D3(BJ), by up to 0.54 eV. The relaxed NiH2 is taken as the triplet in every method. In B2GP-PLYP-D3(BJ) the adiabatic affinity is above the vertical detachment energy, by up to 0.15 eV in electronic energy, which a method's own lowest structures and states couldn't give. These are single points on ωB97X-D3(BJ)'s, so at least one of the two values is poor there.", "ωB97M-V": 1.81, "PBE0-D3(BJ)": 1.7, "r²SCAN-D4": 1.66, "B2GP-PLYP-D3(BJ)": 2.33, "CCSD(T)": 1.87}, {"member": "NiHF", "note": "In the reference determinant of B2GP-PLYP-D3(BJ), NiHF⁻ is a mixture of spins (⟨S²⟩ is 0.98, against 0.75 for a pure doublet), which makes B2GP-PLYP-D3(BJ) less sure.", "ωB97M-V": 2.04, "PBE0-D3(BJ)": 1.94, "r²SCAN-D4": 1.94, "B2GP-PLYP-D3(BJ)": 2.17, "CCSD(T)": 2.05}, {"member": "NiF2", "note": "In the reference determinant of B2GP-PLYP-D3(BJ), NiF2⁻ is a mixture of spins (⟨S²⟩ is 1.19, against 0.75 for a pure doublet), which makes B2GP-PLYP-D3(BJ) less sure.", "ωB97M-V": 2.22, "PBE0-D3(BJ)": 2.14, "r²SCAN-D4": 2.08, "B2GP-PLYP-D3(BJ)": 2.16, "CCSD(T)": 2.22}], "agreement": {"margin": 0.05, "all methods": {"on_each_member's_sign": {"agree": 3, "disagree": 0}, "on_each_pair's_order": {"agree": 0, "disagree": 2, "too_close_to_tell": 1}}, "PBE0-D3(BJ) against ωB97M-V": {"on_each_member's_sign": {"agree": 3, "disagree": 0}, "on_each_pair's_order": {"agree": 3, "disagree": 0}, "mean_difference": -0.0967, "mean_absolute_difference_as_percent_of_the_mean_size": 4.8, "mean_absolute_difference_in_changes_between_members_as_percent_of_their_mean_size": 7.3}, "r²SCAN-D4 against ωB97M-V": {"on_each_member's_sign": {"agree": 3, "disagree": 0}, "on_each_pair's_order": {"agree": 3, "disagree": 0}, "mean_difference": -0.13, "mean_absolute_difference_as_percent_of_the_mean_size": 6.4, "mean_absolute_difference_in_changes_between_members_as_percent_of_their_mean_size": 12.2}, "B2GP-PLYP-D3(BJ) against ωB97M-V": {"on_each_member's_sign": {"agree": 3, "disagree": 0}, "on_each_pair's_order": {"agree": 0, "disagree": 2, "too_close_to_tell": 1}, "mean_difference": 0.197, "mean_absolute_difference_as_percent_of_the_mean_size": 11.7, "mean_absolute_difference_in_changes_between_members_as_percent_of_their_mean_size": 141.5}, "CCSD(T) against ωB97M-V": {"on_each_member's_sign": {"agree": 3, "disagree": 0}, "on_each_pair's_order": {"agree": 3, "disagree": 0}, "mean_difference": 0.0233, "mean_absolute_difference_as_percent_of_the_mean_size": 1.2, "mean_absolute_difference_in_changes_between_members_as_percent_of_their_mean_size": 14.6}}}, {"quantity": "the peak of the total cross section for ionisation by electrons, in Å²", "methods_and_checks": ["The binary-encounter-Bethe (BEB) model, on PySCF's Hartree–Fock orbitals with its threshold moved to DFT's ionisation energy, or on G₀W₀'s levels from ωB97X-D3(BJ). Both have core potentials beyond Ne. On 1 measured peak cross section of a transition metal's compound, BEB on Hartree–Fock's levels is off by 0.30 Å² (2.0%), but that is too few to judge."], "members": [{"member": "NiH2", "note": "The methods disagree on the spin of NiH2: the singlet is lower in B2GP-PLYP-D3(BJ), by up to 0.54 eV. The relaxed NiH2 is taken as the triplet in every method.", "BEB on Hartree–Fock's levels": 4.13, "BEB on G₀W₀'s levels": 4.45}, {"member": "NiHF", "BEB on Hartree–Fock's levels": 4.39, "BEB on G₀W₀'s levels": 5.06}, {"member": "NiF2", "BEB on Hartree–Fock's levels": 4.67, "BEB on G₀W₀'s levels": 5.67}], "agreement": {"BEB on G₀W₀'s levels against BEB on Hartree–Fock's levels": {"on_each_member's_sign": {"agree": 3, "disagree": 0}, "on_each_pair's_order": {"agree": 3, "disagree": 0}, "mean_difference": 0.663, "mean_absolute_difference_as_percent_of_the_mean_size": 15.1, "mean_absolute_difference_in_changes_between_members_as_percent_of_their_mean_size": 125.9}}}, {"quantity": "the mean static electronic polarisability, in Å³", "methods_and_checks": ["ωB97M-V without its VV10 term, in PySCF, with all electrons in x2c-TZVPPall and diffuse functions. The polarisability is the electronic part alone, from the dipole in small static fields. The check that follows covers only the members that are marked as within it. On 16 measured polarisabilities (of hydrides, halides, three metallocenes and OsO4), ωB97M-V is off by a mean of 0.31 Å³ (3.6%), which passes the limit of 6% that was set beforehand, as do its trends."], "members": [{"member": "NiH2", "note": "The methods disagree on the spin of NiH2: the singlet is lower in B2GP-PLYP-D3(BJ), by up to 0.54 eV. The relaxed NiH2 is taken as the triplet in every method.", "ωB97M-V": 4.92}, {"member": "NiHF", "ωB97M-V": 4.09}, {"member": "NiF2", "ωB97M-V": 3.47}]}]}